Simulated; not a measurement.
{"formula": "AlNbO4", "space_group": "C2/m", "property": "band gap", "method": {"name": "HSE06, without phonons or spin–orbit coupling, but for the values that name the coupling", "program": "dft", "known_error": "In our tests on 35 oxides of early transition metals to which it gave over 4 eV, HSE06's gap was always wider than the measured one, mostly an edge of absorption, by 1.0 eV on average."}, "notes": ["HSE06's band edges were sought on its k-mesh, at points where the ground state's bands lie at or near their edges, and where its own levels pointed to a narrower gap. So a place that symmetry doesn't fix is usually taken from those bands, and is only rough.", "Coordinates of k are in the reciprocal axes of the conventional cell."], "structure": {"cell": {"a": 12.135, "b": 3.766, "c": 6.482, "beta": 107.76}, "sites": [["Al", "4i", 0.2021, 0, 0.3235], ["Nb", "4i", 0.1047, 0, 0.7369], ["O", "4i", 0.0572, 0, 0.3624], ["O", "4i", 0.1409, 0, 0.0265], ["O", "4i", 0.2631, 0, 0.6417], ["O", "4i", 0.3576, 0, 0.2965]], "relaxed_in": "r²SCAN", "starting_structure": "a calculated one from the Materials Project"}, "values": {"band_gap_eV": 5.12, "gap_type": "indirect", "valence_top_at": "near k = (0.99, 0.42, −0.49)", "conduction_bottom_at": "zone-boundary point k = (0, 0, 0.5)", "least_direct_gap_eV": 5.36, "least_direct_gap_at": "near k = (0.83, 0, −0.17)", "band_gap_with_spin_orbit_eV": 5.12}, "ground_state": {"method": "r²SCAN", "program": "dft", "energy_above_hull_meV_per_atom": 0, "band_gap_eV": 4.04, "magnetic_order": "none"}, "notes_on_the_results": {"notes": ["Spin–orbit coupling doesn't change the gap in r²SCAN on this structure, and so is taken not to change HSE06's."]}, "run_times": {"this_property": ["HSE06 single point with band energies (12 atoms, 36 k-points, bands at 5 k-points): 17 s on 16 vCPUs (AMD EPYC).", "r²SCAN+SOC single point with band energies (12 atoms, 72 k-points, with a search for the band edges): 2.1 min on 16 vCPUs (AMD EPYC).", "Together these used 39 vCPU-minutes.", "Of these, the runs added for a study of the band edges with spin–orbit coupling used 34 vCPU-minutes."]}}